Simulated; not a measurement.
{"formula": "PdSe", "space_group": "R3m", "property": "electric field gradients and quadrupole couplings", "method": {"name": "r²SCAN", "program": "dft", "known_error": "In our tests on 74 crystals, 83 quadrupole couplings of various elements lay typically 10% from the measured ones, and within 25% four times in five, though small ones can be far off."}, "notes": ["The gradients are for atoms at rest. Vzz is the tensor's principal value of largest size."], "caution": "Some of these results are doubtful; see the notes after them.", "values": {"sites": {"Pd": {"Vzz_1e21_V_per_m2": null}, "Se": {"Vzz_1e21_V_per_m2": 2.39, "asymmetry": 0.02, "Vzz_axis": "at right angles to c"}}}, "structure": {"cell": {"a": 10.725, "c": 3.472}, "sites": [["Pd", "9b", 0.0864, 0.9136, 0], ["Se", "9b", 0.2203, 0.7797, 0.1522]], "relaxed_in": "r²SCAN", "starting_structure": "a calculated one from the Open Quantum Materials Database"}, "ground_state": {"method": "r²SCAN", "program": "dft", "energy_above_hull_meV_per_atom": 60, "magnetic_order": "none"}, "notes_on_the_results": {"notes": ["In 10²¹ V/m², Vzz comes out as −6.03 (asymmetry 0.30) at Pd. That isn't given as a value, since it's what is left of large parts that cancel, on which our codes have disagreed.", "At Se, a coarser mesh of k-points changes the gradient by 6%.", "Among the atoms of Se, Vzz lies along 3 different directions.", "By Löwdin's projections, Se's p orbital along the axis of Vzz holds 1.45 electrons, and the two across it 1.46 each on average. These counts move charge from anions to cations, so they compare only between sites with like neighbours, and to about 0.03 electron. In our tests an imbalance of under 0.2 electron followed the gradient poorly.", "The remaining notes are on the crystal's structure and ground state.", "The crystal lies 60 meV per atom above another structure of this formula, a measured one (COD 8101145) in space group P4_2/mbc."]}, "run_times": {"this_property": ["r²SCAN single point with electric field gradients (6 atoms, 3,584 k-points): 16 s on 16 vCPUs (AMD EPYC).", "r²SCAN single point with electric field gradients (6 atoms, 2,000 k-points): 42 s on 4 vCPUs (AMD EPYC).", "r²SCAN single point (6 atoms, 896 k-points): 32 s on 4 vCPUs (AMD EPYC).", "Together these used 9.2 vCPU-minutes."]}}